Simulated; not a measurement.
{"formula": "GdPdAl", "space_group": "Pnma", "property": "electric field gradients and quadrupole couplings", "method": {"name": "r²SCAN", "program": "our DFT code", "known_error": "In our tests on 74 crystals, none a known magnet or with a U, 83 quadrupole couplings lay typically 10% from the measured ones, but small ones can be far off, and in four salts with nearly degenerate d orbitals Fe's Mössbauer splittings were mostly 1.6 to 3 times too large."}, "notes": ["The gradients are for atoms at rest. Vzz is the tensor's principal value of largest size. A coupling is the size of eQVzz/h, for the isotope's tabulated quadrupole moment Q (Stone, IAEA, INDC(NDS)-0833, 2021).", "Spin–orbit coupling is left out, which can move the gradients at and beside Gd. In our tests it moved some heavy elements' by next to nothing, and Bi's in Bi₂Se₃ by over half.", "The gradient at Pd is what is left of large parts that cancel. In our repeats of gradients over 0.3 × 10²¹ V/m² that passed our other checks, our DFT code's and VASP's sizes differed by over a quarter at 3 of 36 sites of Pd and 12 of 55 of Pt.", "The gradient at Gd is less sure than the known error says: in our tests on three metals, Gd's was 0.4 to 1.6 times the measured one.", "The gradients are those of the magnetic state, whose order, uneven filling of the orbitals or slight distortion can give a site a gradient or an asymmetry that the structure's symmetry forbids. Where it makes a site's atoms differ, the largest is given. An NQR line leaves out the hyperfine field of that order, which would split it.", "The remaining notes are on the crystal's structure and ground state.", "r²SCAN can choose the wrong magnetic order in a metal."], "caution": "Some of these results are doubtful; see the notes after them.", "structure": {"cell": {"a": 7.002, "b": 4.456, "c": 7.753}, "sites": [["Gd", "4c", 0.0349, 0.25, 0.179], ["Pd", "4c", 0.2759, 0.25, 0.8827], ["Al", "4c", 0.1417, 0.25, 0.5635]], "relaxed_in": "r²SCAN", "starting_structure": "a calculated one from the Open Quantum Materials Database"}, "values": {"sites": {"Gd": {"Vzz_1e21_V_per_m2": 10.8, "asymmetry": 0.03, "isotope": "155Gd", "quadrupole_coupling_size_MHz": 331, "highest_NQR_line_MHz": 165}, "Pd": {"Vzz_1e21_V_per_m2": 14.4, "asymmetry": 0.27, "isotope": "105Pd", "quadrupole_coupling_size_MHz": 230, "highest_NQR_line_MHz": 68.0}, "Al": {"Vzz_1e21_V_per_m2": -1.18, "asymmetry": 0.37, "Vzz_axis": "at 58° to its shortest bond (to Pd)", "isotope": "27Al", "quadrupole_coupling_size_MHz": 4.17, "highest_NQR_line_MHz": 1.22}}}, "ground_state": {"method": "r²SCAN", "program": "our DFT code", "energy_above_hull_meV_per_atom": 0, "magnetic_order": "antiferromagnetic"}, "notes_on_the_results": {"notes": ["By Löwdin's projections, Al's p orbital along the axis of Vzz holds 0.86 electrons, and the two across it 0.76 each on average. These counts move charge from anions to cations, so they compare only between sites with like neighbours, and to about 0.03 electron. In our tests an imbalance of under 0.2 electron followed the gradient poorly.", "At Gd and Pd, a coarser mesh of k-points may change the gradient by up to a quarter, or by 0.04 × 10²¹ V/m² where it is small.", "The remaining notes are on the crystal's structure and ground state.", "In its magnetic order, a distortion strains the crystal by up to 0.3%, which is averaged out in the structure that is given."]}, "run_times": {"this_property": ["Our DFT code, r²SCAN single point with electric field gradients, 2 runs (24 atoms, spin-polarised): 2.0 min (200 k-points) and 3.1 min (420 k-points) on 16 vCPUs (AMD EPYC).", "Our DFT code, r²SCAN single point (24 atoms, 200 k-points, spin-polarised): 97 s on 16 vCPUs (AMD EPYC).", "Together these used 1.8 vCPU-hours."]}}